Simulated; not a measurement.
{"formula": "YMnCoP2", "space_group": "I-4m2", "property": "optical response and colour of a metal", "method": {"name": "r²SCAN", "program": "dft", "known_error": "In our tests on 21 metals, its reflectance near 633 nm missed the measured one by 4 percentage points in the median, but by 19 to 28 in copper, TiN and AuAl₂, and in an earlier test by 38 in VN."}, "notes": ["The spectrum is that of independent particles, without local fields or spin–orbit coupling. The free electrons' damping isn't calculated, but taken as 0.1 eV. The transitions between bands are smeared by 0.1 eV, and their lifetimes, which would smooth peaks and dips, are left out.", "A reflectance is a flat surface's at normal incidence, and the colour is that of its mirror reflection in daylight. They and ε are means over polarisations. The film is free-standing and has that mean ε, and the sunlight is AM1.5G. The sphere is far smaller than the wavelength, and a value for a range is a mean over photon energy.", "The lowest plasmon is taken as the first energy at which ε₁ rises through zero with an ε₂ under 2, or under 5 if that zero is sharp. The strongest peak of energy loss can lie far higher. Over 8 eV ε₁ often grazes zero, so the plasmon can be many eV wide, and another zero could have counted. Its energy hasn't been tested against measurement.", "The remaining notes are on the crystal's structure and ground state.", "r²SCAN puts the magnetic metals Cr, Fe and Co too low in energy beside many of their compounds, so one that has been made can seem unstable, most of all where that element is among its competing phases."], "structure": {"cell": {"a": 3.807, "c": 9.597}, "sites": [["Y", "2a", 0, 0, 0], ["Mn", "2c", 0, 0.5, 0.25], ["Co", "2d", 0, 0.5, 0.75], ["P", "4e", 0, 0, 0.3657]], "relaxed_in": "r²SCAN", "starting_structure": "a calculated one from the Alexandria database"}, "values": {"unscreened_plasma_energy_of_free_electrons_eV": 3.84, "least_unscreened_plasma_energy_over_polarisations_eV": 3.29, "polarisation_of_plasmon_and_onset": "along c", "lowest_plasmon_eV": 19.29, "interband_onset_eV": null, "reflectance_percent": {"450 nm": 38, "550 nm": 46, "633 nm": 48, "650 nm": 48}, "permittivity_at_633_nm": {"ε1": 2.4, "ε2": 17}, "interband_ε2": {"0.5 eV": 32, "0.75 eV": 28, "1 eV": 25, "1.25 eV": 21, "1.5 eV": 22, "2 eV": 16, "3 eV": 9.7, "5 eV": 11}, "colour_CIELAB": {"L*": 73, "a*": 1, "b*": 7, "C*": 7}, "sunlight_absorbed_by_an_opaque_piece_percent": 49, "daylight_through_a_10_nm_film_percent": 31, "width_of_hyperbolic_range_eV": 0.0, "absorption_of_a_small_sphere_in_water_um2_per_um3": {"400 to 700 nm": 16, "700 to 1350 nm": 6.4}, "mean_interband_ε2_from_800_to_2500_nm": 26}, "ground_state": {"method": "r²SCAN", "program": "dft", "energy_above_hull_meV_per_atom": 181, "magnetic_order": "none"}, "notes_on_the_results": {"notes": ["The free electrons' plasma energy is 3.84 eV (3.3 across c and 4.7 along c). The plasmon is given for light polarised along c, where the crystal conducts best. That polarisation's ε₁ first rises through zero at 1.61 eV, but with an ε₂ of 13 that is too damped to count as a plasmon. The lowest zero that is sharp, or has little loss, is the plasmon at 19.29 eV.", "Up to 8 eV, the mean ε₂ of the transitions between bands has local peaks of 34 at 0.6 eV and 13 at 4.5 eV. For light polarised along c, the ε₂ of the transitions between bands is already over 1 at 0.3 eV, the lowest energy that is looked at, so no onset is given. A clear window, in which it stays under 1 just above the plasmon, is looked for only where the plasmon lies under 5 eV.", "At 633 nm, depending on the polarisation, it reflects 50% across c and 43% along c, a contrast of 8 points by the unrounded values.", "Between 0.5 and 5 eV, a small sphere of it in water absorbs with its most prominent peak at 3.92 eV, where its cross-section for each volume is 29 μm² per μm³ and ε is 2.2 + 8.1i for the polarisation that absorbs most. By 5 eV that cross-section has risen further, to 39. The sphere's plasmon needs ε₁ near −3.5 and a small ε₂.", "From 6.06 eV to 7.53 eV, ε₁ is negative for one polarisation and positive for another, and that is the widest of several such stretches. But to count as hyperbolic it has to be larger in size than ε₂ in both, and no such range is 0.05 eV wide. Within that stretch it comes nearest at 7.24 eV, where ε is 2.3 + 7.6i across c and −3.4 + 7.0i along c."]}, "run_times": {"this_property": ["r²SCAN single point with independent-particle optics (5 atoms, 864 k-points, 65 bands, k·p interpolation between the k-points): 42 s on 4 vCPUs (AMD EPYC)."]}}